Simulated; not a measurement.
{"formula": "Tm2GeI2", "space_group": "R-3m", "property": "orbital make-up of the electronic states", "method": {"name": "r²SCAN+rVV10, with Löwdin's projections of the states", "program": "our DFT code", "known_error": "In our tests on 61 crystals, our DFT code and VASP agreed within 0.05 eV on a centre and 1 point on a share nine times in ten, but another choice of orbitals often changes a share by 10 to 60% of itself, and typically moves a centre by 0.1 eV, or by 0.3 for an early metal's d and 0.7 for a metal's p."}, "notes": ["Our DFT code projects the states on free atoms' orbitals, made orthogonal by Löwdin's method, and our own script averages over energy, so counts and shares are approximate.", "A shell's centre is the mean energy of the middle 80% of its filled states, over all its element's atoms, and its marks are the means around their 10% and 90% points. Its count includes its share of the bonds, so a formally empty shell has one too.", "Energies are from the valence-band top, and states are counted down to −17 eV. A shell may have gaps between its marks, so its centre is a mean and needn't be a level. Weight in a distant band can pull a mark far out, and the centre too.", "The shares of the highest filled and the lowest empty state are means over any states that are degenerate with them. Those within 0.3 eV can differ, since a flatter band nearby can outweigh that state.", "The rest of the states lies in shells that aren't named, such as most elements' outer s, or in no orbital, as between the atoms. Most metals' empty p shells aren't projected on, so their neighbours' counts and shares take in part of that weight.", "The d shell of Tm is wide enough to take in part of the neighbours' states, so its weight in the filled states can be too high.", "These states are calculated without spin–orbit coupling, which would split I 5p.", "The remaining notes are on the crystal's structure and ground state.", "Tm is calculated as trivalent, with its 4f electrons held in the core, so their moment and levels are left out. Its PAW file is pslibrary's, regenerated with an added f projector that was set by agreement with VASP.", "Tm's empty 4f level may really lie below the conduction band, and narrow the gap. Tm is really divalent in salts such as its diiodide, but is held trivalent here. So this crystal may really lie above a mixture that holds Tm²⁺.", "With spin–orbit coupling a gap in r²SCAN+rVV10 is usually too narrow, so it needn't be nearer the real one than the gap without.", "The ground state's values with spin–orbit coupling are our DFT code's without it, plus the changes that VASP finds in r²SCAN, since our DFT code can't add it with our PAW files that hold 4f electrons in the core."], "caution": "The crystal's structure or ground state is in some doubt; see the notes after the results.", "values": {"filled_shells": {"Tm 5d": {"electrons_per_atom": 1.9, "centre_eV": null, "lower_mark_eV": null, "upper_mark_eV": -0.6}, "Ge 4s": {"electrons_per_atom": 1.3, "centre_eV": -7.83, "lower_mark_eV": -8.4, "upper_mark_eV": -6.3}, "Ge 4p": {"electrons_per_atom": 3.4, "centre_eV": -1.32, "lower_mark_eV": -3.2, "upper_mark_eV": -0.5}, "I 5p": {"electrons_per_atom": 5.2, "centre_eV": -3.63, "lower_mark_eV": -4.7, "upper_mark_eV": -2.4}}, "shares_within_0.3_eV_of_the_valence_band_top_percent": {"Ge 4p": 46, "Tm 5d": 40, "I 5p": 13, "the rest": 1}, "shares_within_0.3_eV_of_the_conduction_band_bottom_percent": {"Tm 5d": 89, "I 5p": 5, "Ge 4p": 3, "the rest": 3}, "shares_of_the_highest_filled_state_percent": {"Ge 4p": 46, "Tm 5d": 34, "I 5p": 19, "the rest": 1}, "shares_of_the_lowest_empty_state_percent": {"Tm 5d": 93, "I 5p": 4, "the rest": 3}}, "structure": {"cell": {"a": 4.147, "c": 31.296}, "sites": [["Tm", "6c", 0, 0, 0.3816], ["Ge", "3a", 0, 0, 0], ["I", "6c", 0, 0, 0.2219]], "relaxed_in": "r²SCAN+rVV10", "starting_structure": "a calculated one, made by putting other elements into a structure from the Materials Project or the Crystallography Open Database and relaxing it with the learned potential PET-OMat"}, "ground_state": {"method": "r²SCAN+rVV10", "program": "our DFT code", "energy_above_hull_meV_per_atom": 0, "magnetic_order_without_4f_moments": "none"}, "notes_on_the_results": {"notes": ["Part of Tm 5d lies far down, among the s bands, which pull its lower mark down to −8.6 eV, and can pull its centre too, which comes out at −2.71 eV, so neither is given as a value.", "The remaining notes are on the crystal's structure and ground state.", "Learned potentials relaxed some other structures of this formula and put them higher, and DFT didn't calculate them, so one may still be lower.", "The ground state's band edges weren't searched for again with spin–orbit coupling, so its gap with that may be too wide.", "In r²SCAN+rVV10, a gap as narrow as this crystal's is often half the real one, or less."]}, "run_times": {"this_property": ["Our DFT code, r²SCAN+rVV10 single point with density of states (5 atoms, 8×8×8 k-mesh, 16×16×16 k-mesh for the density of states): 26 s on 16 vCPUs (Intel Xeon)."]}}